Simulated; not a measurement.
{"material": "amorphous Si₀.₇Y₀.₃O₁.₈₅ on InAlAs₂", "family": "amorphous insulators on silicon, germanium and other cubic channels", "design": {"channel": "InAlAs2", "host": "Si", "guest": "Y", "share": 0.3, "nitrogen": 0}, "what": "one periodic stack of amorphous Si₀.₇Y₀.₃O₁.₈₅ and InAlAs₂(001), with two interfaces", "formula": "Al24In24Y16As40O110Si37", "method": "A stack is periodic, with two abrupt interfaces on InAlAs₂(001), and has no native oxide, interlayer, hydrogen or fixed charge. Both of the channel's faces end in Al and In. The insulator has just enough extra anions to take the electrons of the faces' cut bonds. The channel is an unstrained, ordered cell of eight atoms, and not a random alloy. The insulator was melted and quenched between the faces by the learned potential PET-MAD, with every mass set to 25 u, under restraints that keep the channel whole, its back bonds free of anions, the anions apart and the film unpolarised. Then r²SCAN relaxed it for up to about eight steps at one k-point, with the channel's inner planes held, and lined up the two sides by the potentials at their atoms. The insulator's edges are medians over 6 cells of the glass alone, which PET-MAD quenched and r²SCAN relaxed. They are from PBE0 with 1/ε∞ of exact exchange, in one snapshot of PET-MAD's zero-point and 300 K vibrations. The channel's edges are HSE06's at r²SCAN's lattice, with the valence edge raised as spin–orbit coupling raises r²SCAN's. The code is our DFT code, but for the channel's lattice and spin–orbit shift and the glass's ε∞, which are VASP's.", "check_against_measurements": {"summary": "This method failed its check, against internal photoemission from one group on 12 channels and photoemission from seven groups on silicon. Between channels, a change in the insulator's conduction edge over the channel's valence edge was 0.68 eV off (root mean square), where 0.5 was allowed and predicting no change gives 0.70. A change of insulator was 0.69 eV off for electrons, against 0.64, and 0.87 for holes, against 0.92. Without silica, both were about twice as far off as predicting no change. Against internal photoemission, the conduction edges of insulators other than silica lay 0.5 eV too low on silicon, on average, and 0.5 eV too high on germanium. Barriers for holes were 0.7 eV too high on average, and Al₂O₃'s and HfO₂'s on silicon 0.9 to 2.3 eV too high. Nine of the alloy channels weren't compared, SiGe among them. The channel's gap, which the barrier for electrons subtracts, is unchecked, as are the density, the permittivity and the bonds.", "properties": {}}, "caveats": ["The potential feels no long-range field, and it sets where the ions near the interface end up, and so the interface's dipole. Melting eight pairs again in r²SCAN moved their mean barriers by up to 0.7 eV, and the standard errors leave that out.", "A stack has a gap if r²SCAN gives it over 0.3 eV at its one k-point. The others are averaged in, and the mean is unsound if they are the majority.", "By our own rule, a cell is partly crystallised if its cations' strongest Bragg peak is over half a perfect crystal's. Glassy ones have 0.15 to 0.4 of it, and some lie between.", "The hybrid's gaps of these glasses can miss those of real films by about 2 eV either way. Silica's is 9.9 eV against a measured 8.9 (Afanas'ev and Stesmans, 2000)."], "this_stack": {"electron_barrier_ev": 2.294, "hole_barrier_ev": 4.155, "r2scan_gap_at_one_k_point_ev": 1.733}, "mean_of_all_stacks": {"electron_barrier_ev": 2.525, "hole_barrier_ev": 3.926, "percent_with_a_gap": 100.0}, "partly_crystallised": false, "strongest_bragg_peak_of_the_cations": 0.159, "mean_atom_of_the_channel_faces": {"bonds_to_insulator_anions": 2.125, "bonds_to_insulator_cations": 0.125, "bonds_along_the_face": 0.0, "share_with_under_four_bonds": 0.062}, "largest_force_left_ev_angstrom": 0.197, "quench_ps": 13.8, "structure_from_learned_potential": {"lattice_angstrom": [[11.771, 0.0, 0.0], [0.0, 11.771, 0.0], [0.0, 0.0, 32.862]], "sites_fractional": [["Al", 0.9941, 0.9796, 0.4401], ["In", 0.29, 0.2615, 0.453], ["Al", 0.0245, 0.481, 0.4533], ["In", 0.2478, 0.7609, 0.4413], ["Al", 0.4511, 0.9797, 0.4468], ["In", 0.7629, 0.2629, 0.4344], ["Al", 0.4513, 0.4821, 0.4598], ["In", 0.7794, 0.7773, 0.4525], ["As", 0.1319, 0.3639, 0.4042], ["As", 0.3957, 0.131, 0.4004], ["As", 0.1068, 0.8642, 0.3948], ["As", 0.3972, 0.6302, 0.4048], ["As", 0.6048, 0.3888, 0.4052], ["As", 0.8951, 0.1233, 0.3974], ["As", 0.6073, 0.8698, 0.4087], ["As", 0.8918, 0.6206, 0.4094], ["Al", 0.0082, 0.2534, 0.3573], ["In", 0.2511, 0.0044, 0.358], ["Al", 0.9891, 0.7372, 0.3567], ["In", 0.2557, 0.5037, 0.3603], ["Al", 0.5082, 0.2579, 0.3574], ["In", 0.7438, 0.9957, 0.3598], ["Al", 0.5056, 0.7509, 0.3586], ["In", 0.751, 0.5062, 0.361], ["As", 0.1142, 0.125, 0.3134], ["As", 0.3858, 0.375, 0.3134], ["As", 0.1142, 0.625, 0.3134], ["As", 0.3858, 0.875, 0.3134], ["As", 0.6142, 0.125, 0.3134], ["As", 0.8858, 0.375, 0.3134], ["As", 0.6142, 0.625, 0.3134], ["As", 0.8858, 0.875, 0.3134], ["Al", 0.0, 0.0, 0.2686], ["In", 0.25, 0.25, 0.2686], ["Al", 0.0, 0.5, 0.2686], ["In", 0.25, 0.75, 0.2686], ["Al", 0.5, 0.0, 0.2686], ["In", 0.75, 0.25, 0.2686], ["Al", 0.5, 0.5, 0.2686], ["In", 0.75, 0.75, 0.2686], ["As", 0.1142, 0.375, 0.2239], ["As", 0.3858, 0.125, 0.2239], ["As", 0.1142, 0.875, 0.2239], ["As", 0.3858, 0.625, 0.2239], ["As", 0.6142, 0.375, 0.2239], ["As", 0.8858, 0.125, 0.2239], ["As", 0.6142, 0.875, 0.2239], ["As", 0.8858, 0.625, 0.2239], ["Al", 0.0, 0.25, 0.1791], ["In", 0.25, 0.0, 0.1791], ["Al", 0.0, 0.75, 0.1791], ["In", 0.25, 0.5, 0.1791], ["Al", 0.5, 0.25, 0.1791], ["In", 0.75, 0.0, 0.1791], ["Al", 0.5, 0.75, 0.1791], ["In", 0.75, 0.5, 0.1791], ["As", 0.1142, 0.125, 0.1343], ["As", 0.3858, 0.375, 0.1343], ["As", 0.1142, 0.625, 0.1343], ["As", 0.3858, 0.875, 0.1343], ["As", 0.6142, 0.125, 0.1343], ["As", 0.8858, 0.375, 0.1343], ["As", 0.6142, 0.625, 0.1343], ["As", 0.8858, 0.875, 0.1343], ["Al", 0.0018, 0.0013, 0.0859], ["In", 0.2429, 0.2532, 0.0912], ["Al", 0.9946, 0.5065, 0.0918], ["In", 0.2452, 0.7532, 0.0855], ["Al", 0.5022, 0.9975, 0.0943], ["In", 0.7535, 0.2458, 0.088], ["Al", 0.5008, 0.5043, 0.0889], ["In", 0.7553, 0.7443, 0.0879], ["As", 0.1051, 0.3827, 0.0476], ["As", 0.3791, 0.1145, 0.0554], ["As", 0.1124, 0.8807, 0.0387], ["As", 0.3974, 0.6326, 0.0407], ["As", 0.6038, 0.3678, 0.0437], ["As", 0.8881, 0.1304, 0.0367], ["As", 0.6178, 0.8856, 0.0502], ["As", 0.8992, 0.6272, 0.0428], ["Al", 0.0035, 0.2738, 0.9938], ["In", 0.2811, 0.9896, 0.9994], ["Al", 0.9804, 0.8061, 0.9794], ["In", 0.2789, 0.4669, 0.0095], ["Al", 0.4788, 0.2259, 0.0064], ["In", 0.7093, 0.0332, 0.9999], ["Al", 0.5004, 0.795, 0.9977], ["In", 0.7782, 0.4674, 0.0113], ["O", 0.7535, 0.1973, 0.4943], ["Si", 0.7411, 0.8477, 0.7908], ["O", 0.3746, 0.6412, 0.6695], ["O", 0.5027, 0.2624, 0.9021], ["Si", 0.1737, 0.7094, 0.9292], ["O", 0.2334, 0.3127, 0.7658], ["Si", 0.7438, 0.2762, 0.5344], ["O", 0.7222, 0.9387, 0.9424], ["O", 0.8839, 0.2371, 0.636], ["O", 0.0458, 0.7349, 0.6796], ["O", 0.0559, 0.4133, 0.5022], ["O", 0.91, 0.8455, 0.8785], ["Y", 0.0265, 0.2475, 0.586], ["Y", 0.3249, 0.1787, 0.5665], ["O", 0.4357, 0.4112, 0.8163], ["O", 0.628, 0.7874, 0.7678], ["O", 0.2102, 0.8422, 0.9261], ["O", 0.2718, 0.4923, 0.6192], ["Si", 0.5162, 0.7097, 0.7856], ["Si", 0.1906, 0.4532, 0.5815], ["O", 0.8696, 0.4393, 0.8113], ["Si", 0.9941, 0.8546, 0.669], ["Si", 0.8101, 0.3177, 0.927], ["Si", 0.9961, 0.5949, 0.6013], ["Si", 0.549, 0.9804, 0.5392], ["Si", 0.1738, 0.0059, 0.6285], ["Y", 0.4889, 0.0877, 0.9201], ["Si", 0.308, 0.1619, 0.6783], ["O", 0.9899, 0.296, 0.7643], ["O", 0.3074, 0.9378, 0.459], ["O", 0.2501, 0.6751, 0.7344], ["O", 0.5045, 0.9992, 0.4939], ["Si", 0.6574, 0.3016, 0.757], ["Y", 0.4724, 0.9706, 0.6252], ["O", 0.0472, 0.7862, 0.7656], ["O", 0.3202, 0.1245, 0.9542], ["Si", 0.974, 0.9002, 0.7554], ["Si", 0.8378, 0.7556, 0.5523], ["O", 0.0524, 0.4713, 0.8566], ["O", 0.0967, 0.0183, 0.4751], ["Si", 0.9128, 0.4787, 0.8563], ["O", 0.6575, 0.1682, 0.64], ["O", 0.2727, 0.1361, 0.5015], ["O", 0.6389, 0.635, 0.6673], ["O", 0.1164, 0.598, 0.4676], ["O", 0.2818, 0.2939, 0.6868], ["O", 0.7077, 0.9742, 0.8054], ["O", 0.2461, 0.4173, 0.9452], ["Y", 0.6019, 0.7824, 0.6982], ["O", 0.9809, 0.2053, 0.5231], ["Si", 0.6276, 0.5351, 0.6346], ["O", 0.5712, 0.1375, 0.9784], ["Si", 0.8301, 0.7388, 0.8695], ["O", 0.4157, 0.3382, 0.56], ["Si", 0.1496, 0.5682, 0.8539], ["O", 0.7688, 0.7586, 0.8253], ["O", 0.6359, 0.4139, 0.7839], ["O", 0.4916, 0.4835, 0.635], ["O", 0.8608, 0.8379, 0.6551], ["O", 0.9294, 0.552, 0.642], ["O", 0.289, 0.63, 0.9361], ["O", 0.0073, 0.0065, 0.783], ["O", 0.0747, 0.2158, 0.847], ["O", 0.3803, 0.1163, 0.7166], ["O", 0.4563, 0.3323, 0.4797], ["O", 0.5125, 0.0199, 0.7697], ["Si", 0.3825, 0.5706, 0.6267], ["O", 0.4573, 0.4752, 0.9191], ["O", 0.6843, 0.984, 0.5386], ["Y", 0.897, 0.0036, 0.9125], ["Si", 0.2316, 0.9309, 0.8903], ["O", 0.6493, 0.5718, 0.5889], ["Si", 0.3585, 0.6102, 0.7175], ["O", 0.7276, 0.7365, 0.9025], ["O", 0.2861, 0.9293, 0.6169], ["O", 0.6792, 0.3725, 0.9344], ["O", 0.2677, 0.5001, 0.8712], ["O", 0.9833, 0.9445, 0.9608], ["Si", 0.2589, 0.2556, 0.9516], ["O", 0.5124, 0.5166, 0.5101], ["O", 0.8227, 0.1839, 0.9207], ["O", 0.2788, 0.701, 0.5024], ["O", 0.1481, 0.1057, 0.5953], ["O", 0.8464, 0.3704, 0.5356], ["Si", 0.2233, 0.004, 0.4938], ["O", 0.7455, 0.7239, 0.5151], ["O", 0.1956, 0.3168, 0.5766], ["Y", 0.0635, 0.6178, 0.7267], ["O", 0.6909, 0.4192, 0.6499], ["Si", 0.9483, 0.3304, 0.5037], ["O", 0.3038, 0.4816, 0.4716], ["O", 0.7775, 0.1874, 0.5706], ["O", 0.8822, 0.3507, 0.9706], ["O", 0.7473, 0.7976, 0.5884], ["O", 0.2662, 0.1384, 0.831], ["O", 0.1733, 0.6046, 0.8082], ["O", 0.1284, 0.6724, 0.8843], ["Si", 0.895, 0.3915, 0.7658], ["O", 0.6431, 0.8978, 0.6467], ["O", 0.1048, 0.6787, 0.5967], ["O", 0.361, 0.9783, 0.8908], ["O", 0.1399, 0.4569, 0.7095], ["O", 0.0647, 0.9248, 0.6341], ["O", 0.9145, 0.4959, 0.7336], ["O", 0.5741, 0.2872, 0.7194], ["O", 0.3604, 0.3052, 0.9869], ["O", 0.4028, 0.6616, 0.5904], ["Y", 0.8634, 0.4119, 0.674], ["Si", 0.2469, 0.3855, 0.7235], ["Si", 0.4994, 0.3792, 0.5252], ["O", 0.506, 0.8625, 0.563], ["O", 0.9923, 0.939, 0.7082], ["Y", 0.5718, 0.6835, 0.5499], ["O", 0.9161, 0.8628, 0.5432], ["O", 0.9024, 0.3631, 0.4577], ["O", 0.4741, 0.6683, 0.7392], ["Si", 0.4135, 0.9923, 0.7343], ["O", 0.8653, 0.3939, 0.8907], ["O", 0.1413, 0.0393, 0.8939], ["Y", 0.5391, 0.2965, 0.6579], ["O", 0.557, 0.6038, 0.8119], ["O", 0.8139, 0.0194, 0.6143], ["Y", 0.8499, 0.0253, 0.5227], ["O", 0.903, 0.6411, 0.5677], ["O", 0.0774, 0.7005, 0.9626], ["O", 0.2224, 0.8841, 0.8441], ["O", 0.1277, 0.2381, 0.9678], ["O", 0.7874, 0.3272, 0.7406], ["Si", 0.767, 0.8904, 0.6246], ["O", 0.4245, 0.7888, 0.8067], ["O", 0.61, 0.7461, 0.9678], ["O", 0.2005, 0.0789, 0.6708], ["O", 0.8696, 0.9315, 0.4635], ["O", 0.4633, 0.9151, 0.6975], ["Y", 0.244, 0.773, 0.5689], ["O", 0.8373, 0.8599, 0.7564], ["Si", 0.1774, 0.1563, 0.8706], ["O", 0.3085, 0.9446, 0.7608], ["Si", 0.3223, 0.5046, 0.918], ["Si", 0.2261, 0.5713, 0.4965], ["O", 0.6581, 0.1891, 0.7865], ["O", 0.2294, 0.9311, 0.5346], ["O", 0.8827, 0.6104, 0.8655], ["Si", 0.7243, 0.7951, 0.9475], ["O", 0.6245, 0.3371, 0.5392], ["O", 0.2231, 0.5327, 0.5437], ["Y", 0.221, 0.7801, 0.7894], ["Y", 0.3845, 0.9793, 0.8244], ["Si", 0.562, 0.3839, 0.9056], ["O", 0.3576, 0.4739, 0.7252], ["O", 0.6126, 0.4396, 0.8638], ["Y", 0.0943, 0.1652, 0.7836], ["Si", 0.7788, 0.1546, 0.6193], ["O", 0.5409, 0.0694, 0.8453], ["O", 0.3937, 0.1582, 0.6387], ["O", 0.4145, 0.8965, 0.9767], ["O", 0.8386, 0.7645, 0.9721], ["O", 0.0526, 0.4636, 0.5899], ["Y", 0.2855, 0.34, 0.8295], ["Si", 0.5585, 0.4664, 0.8195], ["O", 0.4868, 0.0745, 0.5695], ["O", 0.2467, 0.2498, 0.8983], ["Si", 0.6092, 0.0703, 0.8029]]}, "structure_after_r2scan": {"lattice_angstrom": [[11.771, 0.0, 0.0], [0.0, 11.771, 0.0], [0.0, 0.0, 32.862]], "sites_fractional": [["Al", 0.9957, 0.9788, 0.4393], ["In", 0.2823, 0.2582, 0.4517], ["Al", 0.0208, 0.4516, 0.4597], ["In", 0.2547, 0.7713, 0.4401], ["Al", 0.4546, 0.9869, 0.4468], ["In", 0.752, 0.2574, 0.4357], ["Al", 0.4318, 0.4927, 0.461], ["In", 0.7839, 0.7699, 0.452], ["As", 0.1301, 0.3634, 0.4046], ["As", 0.3932, 0.1323, 0.3996], ["As", 0.1058, 0.8622, 0.3942], ["As", 0.3976, 0.6348, 0.4045], ["As", 0.5985, 0.3887, 0.4066], ["As", 0.8915, 0.1243, 0.3987], ["As", 0.6088, 0.8698, 0.4106], ["As", 0.8938, 0.6143, 0.4093], ["Al", 0.0061, 0.2526, 0.3573], ["In", 0.2502, 0.0032, 0.3576], ["Al", 0.9864, 0.7342, 0.3566], ["In", 0.2546, 0.5048, 0.3603], ["Al", 0.5077, 0.2579, 0.3571], ["In", 0.7436, 0.9949, 0.3599], ["Al", 0.5084, 0.7541, 0.3582], ["In", 0.749, 0.5047, 0.3615], ["As", 0.1142, 0.125, 0.3134], ["As", 0.3858, 0.375, 0.3134], ["As", 0.1142, 0.625, 0.3134], ["As", 0.3858, 0.875, 0.3134], ["As", 0.6142, 0.125, 0.3134], ["As", 0.8858, 0.375, 0.3134], ["As", 0.6142, 0.625, 0.3134], ["As", 0.8858, 0.875, 0.3134], ["Al", 0.0, 0.0, 0.2686], ["In", 0.25, 0.25, 0.2686], ["Al", 0.0, 0.5, 0.2686], ["In", 0.25, 0.75, 0.2686], ["Al", 0.5, 0.0, 0.2686], ["In", 0.75, 0.25, 0.2686], ["Al", 0.5, 0.5, 0.2686], ["In", 0.75, 0.75, 0.2686], ["As", 0.1142, 0.375, 0.2239], ["As", 0.3858, 0.125, 0.2239], ["As", 0.1142, 0.875, 0.2239], ["As", 0.3858, 0.625, 0.2239], ["As", 0.6142, 0.375, 0.2239], ["As", 0.8858, 0.125, 0.2239], ["As", 0.6142, 0.875, 0.2239], ["As", 0.8858, 0.625, 0.2239], ["Al", 0.0, 0.25, 0.1791], ["In", 0.25, 0.0, 0.1791], ["Al", 0.0, 0.75, 0.1791], ["In", 0.25, 0.5, 0.1791], ["Al", 0.5, 0.25, 0.1791], ["In", 0.75, 0.0, 0.1791], ["Al", 0.5, 0.75, 0.1791], ["In", 0.75, 0.5, 0.1791], ["As", 0.1142, 0.125, 0.1343], ["As", 0.3858, 0.375, 0.1343], ["As", 0.1142, 0.625, 0.1343], ["As", 0.3858, 0.875, 0.1343], ["As", 0.6142, 0.125, 0.1343], ["As", 0.8858, 0.375, 0.1343], ["As", 0.6142, 0.625, 0.1343], ["As", 0.8858, 0.875, 0.1343], ["Al", 0.0008, 0.0023, 0.0856], ["In", 0.2411, 0.2546, 0.0912], ["Al", 0.9943, 0.5071, 0.0912], ["In", 0.2455, 0.7531, 0.0855], ["Al", 0.5016, 0.998, 0.0932], ["In", 0.7514, 0.2477, 0.0878], ["Al", 0.4993, 0.5062, 0.0882], ["In", 0.7539, 0.7456, 0.0879], ["As", 0.1025, 0.3817, 0.0465], ["As", 0.3768, 0.1161, 0.0549], ["As", 0.1103, 0.8789, 0.0386], ["As", 0.397, 0.6356, 0.0387], ["As", 0.6022, 0.3695, 0.0427], ["As", 0.8847, 0.1317, 0.0364], ["As", 0.6179, 0.8863, 0.0483], ["As", 0.8996, 0.6322, 0.0427], ["Al", 0.9958, 0.2746, 0.9931], ["In", 0.2755, 0.9931, 0.9994], ["Al", 0.9742, 0.8002, 0.9798], ["In", 0.2775, 0.4648, 0.0091], ["Al", 0.476, 0.2273, 0.0056], ["In", 0.7082, 0.0361, 0.9976], ["Al", 0.4983, 0.8042, 0.9947], ["In", 0.775, 0.4753, 0.0108], ["O", 0.7572, 0.193, 0.4971], ["Si", 0.7297, 0.8482, 0.7885], ["O", 0.3759, 0.6482, 0.6706], ["O", 0.4913, 0.2554, 0.9016], ["Si", 0.1668, 0.7004, 0.9297], ["O", 0.2164, 0.312, 0.7644], ["Si", 0.735, 0.279, 0.535], ["O", 0.7258, 0.9407, 0.9404], ["O", 0.8897, 0.2348, 0.628], ["O", 0.0484, 0.7549, 0.6712], ["O", 0.0614, 0.3608, 0.5058], ["O", 0.9143, 0.8432, 0.8779], ["Y", 0.0381, 0.2534, 0.5818], ["Y", 0.3348, 0.1868, 0.565], ["O", 0.4242, 0.404, 0.8143], ["O", 0.6151, 0.7827, 0.7687], ["O", 0.2063, 0.8318, 0.9246], ["O", 0.2729, 0.5026, 0.6212], ["Si", 0.5019, 0.707, 0.7866], ["Si", 0.1958, 0.4599, 0.5833], ["O", 0.8593, 0.4365, 0.8093], ["Si", 0.9867, 0.8711, 0.6638], ["Si", 0.8064, 0.317, 0.9259], ["Si", 0.9996, 0.595, 0.6038], ["Si", 0.5462, 0.9848, 0.5381], ["Si", 0.1703, 0.0139, 0.6255], ["Y", 0.4746, 0.0791, 0.9212], ["Si", 0.3051, 0.1634, 0.6772], ["O", 0.9724, 0.2881, 0.7622], ["O", 0.3124, 0.94, 0.46], ["O", 0.2305, 0.6733, 0.7306], ["O", 0.4998, 0.0204, 0.4943], ["Si", 0.6409, 0.3033, 0.7531], ["Y", 0.4601, 0.9621, 0.6235], ["O", 0.0234, 0.7743, 0.7576], ["O", 0.3094, 0.1243, 0.9521], ["Si", 0.9562, 0.8939, 0.7505], ["Si", 0.8357, 0.7477, 0.5539], ["O", 0.0463, 0.4659, 0.8523], ["O", 0.1011, 0.022, 0.4726], ["Si", 0.9064, 0.4769, 0.8538], ["O", 0.677, 0.1738, 0.652], ["O", 0.2727, 0.1387, 0.5021], ["O", 0.6415, 0.6402, 0.6669], ["O", 0.0784, 0.5748, 0.481], ["O", 0.2757, 0.2939, 0.6859], ["O", 0.6951, 0.9751, 0.8024], ["O", 0.2397, 0.4082, 0.9432], ["Y", 0.5909, 0.7826, 0.6983], ["O", 0.9668, 0.1712, 0.5262], ["Si", 0.6284, 0.5406, 0.634], ["O", 0.5656, 0.1368, 0.9773], ["Si", 0.8312, 0.7404, 0.8672], ["O", 0.4456, 0.3384, 0.5645], ["Si", 0.1443, 0.5633, 0.8534], ["O", 0.7729, 0.7653, 0.8226], ["O", 0.6243, 0.4127, 0.782], ["O", 0.493, 0.491, 0.6359], ["O", 0.8538, 0.8493, 0.6512], ["O", 0.9477, 0.5538, 0.6482], ["O", 0.282, 0.6205, 0.9361], ["O", 0.9956, 0.9907, 0.7816], ["O", 0.0471, 0.1933, 0.8472], ["O", 0.3688, 0.1138, 0.7168], ["O", 0.4343, 0.3457, 0.4826], ["O", 0.4988, 0.0099, 0.7671], ["Si", 0.3852, 0.5793, 0.6276], ["O", 0.4512, 0.4686, 0.9183], ["O", 0.6807, 0.9762, 0.5358], ["Y", 0.9044, 0.0041, 0.9114], ["Si", 0.2202, 0.9215, 0.8885], ["O", 0.6459, 0.5755, 0.5879], ["Si", 0.3449, 0.6119, 0.7174], ["O", 0.727, 0.7399, 0.8996], ["O", 0.2754, 0.9263, 0.6163], ["O", 0.6727, 0.3651, 0.9318], ["O", 0.2607, 0.4924, 0.8703], ["O", 0.9785, 0.9384, 0.9613], ["Si", 0.2486, 0.2548, 0.9501], ["O", 0.4962, 0.5303, 0.5107], ["O", 0.825, 0.1833, 0.9204], ["O", 0.2489, 0.7074, 0.5011], ["O", 0.1611, 0.1146, 0.592], ["O", 0.8551, 0.3497, 0.5408], ["Si", 0.2243, 0.0073, 0.4934], ["O", 0.7495, 0.7154, 0.5154], ["O", 0.2107, 0.3246, 0.5787], ["Y", 0.0458, 0.6167, 0.712], ["O", 0.6955, 0.4249, 0.6475], ["Si", 0.9408, 0.2965, 0.5052], ["O", 0.284, 0.4988, 0.4682], ["O", 0.7179, 0.2075, 0.576], ["O", 0.8761, 0.3528, 0.9695], ["O", 0.7379, 0.7969, 0.5868], ["O", 0.245, 0.1329, 0.8287], ["O", 0.1733, 0.6089, 0.8095], ["O", 0.1164, 0.6591, 0.8864], ["Si", 0.8818, 0.3884, 0.7637], ["O", 0.6333, 0.898, 0.645], ["O", 0.1065, 0.6774, 0.5956], ["O", 0.3479, 0.973, 0.8884], ["O", 0.1248, 0.4493, 0.705], ["O", 0.05, 0.9496, 0.6295], ["O", 0.9049, 0.4905, 0.7309], ["O", 0.5563, 0.2986, 0.7154], ["O", 0.3536, 0.3019, 0.9866], ["O", 0.4045, 0.6713, 0.5918], ["Y", 0.8644, 0.4015, 0.6722], ["Si", 0.2331, 0.3838, 0.7218], ["Si", 0.5003, 0.3918, 0.5244], ["O", 0.4962, 0.8657, 0.5594], ["O", 0.9797, 0.9462, 0.7053], ["Y", 0.5718, 0.6896, 0.5486], ["O", 0.9181, 0.8519, 0.5457], ["O", 0.8968, 0.3524, 0.4617], ["O", 0.4586, 0.6676, 0.7405], ["Si", 0.3986, 0.9869, 0.7321], ["O", 0.8592, 0.3952, 0.8893], ["O", 0.1301, 0.0296, 0.894], ["Y", 0.5435, 0.2956, 0.6526], ["O", 0.5428, 0.5997, 0.8124], ["O", 0.7986, 0.0241, 0.6074], ["Y", 0.8512, 0.0107, 0.5229], ["O", 0.8959, 0.6357, 0.5741], ["O", 0.074, 0.6956, 0.9645], ["O", 0.207, 0.8769, 0.8423], ["O", 0.1185, 0.2355, 0.9671], ["O", 0.7727, 0.3272, 0.7378], ["Si", 0.7556, 0.8948, 0.6215], ["O", 0.4106, 0.7865, 0.8074], ["O", 0.6041, 0.7542, 0.9636], ["O", 0.1966, 0.0824, 0.6684], ["O", 0.8763, 0.9228, 0.4641], ["O", 0.4495, 0.9117, 0.695], ["Y", 0.2397, 0.7767, 0.5673], ["O", 0.8171, 0.861, 0.7508], ["Si", 0.1592, 0.1476, 0.8694], ["O", 0.2936, 0.938, 0.7583], ["Si", 0.3164, 0.4969, 0.9169], ["Si", 0.2063, 0.5745, 0.4979], ["O", 0.6375, 0.1868, 0.7808], ["O", 0.2256, 0.9345, 0.5342], ["O", 0.8793, 0.61, 0.8623], ["Si", 0.7225, 0.7979, 0.9448], ["O", 0.6353, 0.365, 0.5236], ["O", 0.2315, 0.5322, 0.5442], ["Y", 0.1947, 0.7789, 0.7854], ["Y", 0.3702, 0.9722, 0.8222], ["Si", 0.5541, 0.3754, 0.9041], ["O", 0.34, 0.4762, 0.7249], ["O", 0.6011, 0.4307, 0.8618], ["Y", 0.0737, 0.1556, 0.7833], ["Si", 0.773, 0.1598, 0.6184], ["O", 0.5247, 0.0686, 0.8414], ["O", 0.3946, 0.1568, 0.6387], ["O", 0.4154, 0.9103, 0.9739], ["O", 0.8328, 0.7594, 0.9703], ["O", 0.0567, 0.4648, 0.5912], ["Y", 0.2747, 0.3325, 0.8276], ["Si", 0.5462, 0.4614, 0.8181], ["O", 0.4913, 0.0752, 0.5716], ["O", 0.2278, 0.2439, 0.8959], ["Si", 0.5932, 0.0682, 0.7991]]}, "definitions": "The barrier for holes is the channel's valence edge less the insulator's, and that for electrons is the insulator's conduction edge less the channel's. By our own rule, the glass's valence edge passes over one filled level for every 20 anions, which in oxides usually puts it 0.2 to 0.7 eV under the highest, and with nitrogen can put it further. Its conduction edge passes over up to as many empty levels that are spread over fewer than ten atoms.", "run_times": ["r²SCAN and HSE06 on the channel's crystal in our DFT code (8 atoms): 322 s on 16 vCPUs (Intel Xeon).", "melt, quench and vibrations of the glass with PET-MAD, 6 runs (114 atoms): 1,018 to 1,078 s each on 4 vCPUs (Intel Xeon).", "r²SCAN relaxation of the glass in our DFT code, 6 runs (114 atoms): 362 to 572 s each on 16 vCPUs (AMD EPYC, Intel Xeon).", "levels of the glass in our DFT code, once with HSE06 and twice with dielectric-dependent PBE0, 6 runs (114 atoms): 192 to 746 s each on 16 vCPUs (AMD EPYC, Intel Xeon).", "melt and quench of the insulator on the channel with PET-MAD, 10 runs (251 atoms): 737 to 5,309 s each on 16 vCPUs (AMD EPYC, Intel Xeon).", "r²SCAN relaxation of the stack in our DFT code, 10 runs (251 atoms): 177 to 470 s each on 16 vCPUs (AMD EPYC, Intel Xeon)."]}